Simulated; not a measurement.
{"formula": "CaMg2Cu9", "space_group": "R-3m", "property": "optical response and colour of a metal", "method": {"name": "r²SCAN", "program": "dft", "known_error": "In our tests on 21 metals, its reflectance near 633 nm missed the measured one by 4 percentage points in the median, but by 19 to 28 in copper, TiN and AuAl₂, and in an earlier test by 38 in VN."}, "notes": ["The spectrum is that of independent particles, without local fields or spin–orbit coupling. The free electrons' damping isn't calculated, but taken as 0.1 eV. The transitions between bands are smeared by 0.1 eV, and their lifetimes, which would smooth peaks and dips, are left out.", "A reflectance is a flat surface's at normal incidence, and the colour is that of its mirror reflection in daylight. They and ε are means over polarisations. The film is free-standing and has that mean ε, and the sunlight is AM1.5G. The sphere is far smaller than the wavelength, and a value for a range is a mean over photon energy.", "r²SCAN puts the filled d bands of Cu too high, so any transitions from them begin too low, in a true metal by some tenths of an eV.", "The lowest plasmon is taken as the first energy at which ε₁ rises through zero with an ε₂ under 2, or under 5 if that zero is sharp. The strongest peak of energy loss can lie far higher. Over 8 eV ε₁ often grazes zero, so the plasmon can be many eV wide, and another zero could have counted. Its energy hasn't been tested against measurement."], "values": {"unscreened_plasma_energy_of_free_electrons_eV": 5.6, "least_unscreened_plasma_energy_over_polarisations_eV": 4.88, "polarisation_of_plasmon_and_onset": "along c", "lowest_plasmon_eV": 8.83, "interband_onset_eV": null, "reflectance_percent": {"450 nm": 61, "550 nm": 69, "633 nm": 76, "650 nm": 78}, "permittivity_at_633_nm": {"ε1": -13, "ε2": 8.5}, "interband_ε2": {"0.5 eV": 105, "0.75 eV": 69, "1 eV": 37, "1.25 eV": 17, "1.5 eV": 10, "2 eV": 8.2, "3 eV": 7.2, "5 eV": 4.5}, "plasmonic_quality_−ε1/ε2_at_633_nm": 1.6, "colour_CIELAB": {"L*": 87, "a*": 3, "b*": 7, "C*": 7}, "sunlight_absorbed_by_an_opaque_piece_percent": 21, "daylight_through_a_10_nm_film_percent": 38, "width_of_hyperbolic_range_eV": 0.0, "absorption_of_a_small_sphere_in_water_um2_per_um3": {"400 to 700 nm": 23, "700 to 1350 nm": 1.8}, "mean_interband_ε2_from_800_to_2500_nm": 42}, "structure": {"cell": {"a": 4.986, "c": 23.987}, "sites": [["Ca", "3a", 0, 0, 0], ["Mg", "6c", 0, 0, 0.1451], ["Cu", "3b", 0, 0, 0.5], ["Cu", "6c", 0, 0, 0.3333], ["Cu", "18h", 0.1653, 0.8347, 0.2487]], "relaxed_in": "r²SCAN", "starting_structure": "a calculated one from the Alexandria database"}, "ground_state": {"method": "r²SCAN", "program": "dft", "energy_above_hull_meV_per_atom": 0, "magnetic_order": "none"}, "notes_on_the_results": {"notes": ["The free electrons' plasma energy is 5.60 eV (4.9 across c and 6.8 along c). The plasmon is given for light polarised along c, where the crystal conducts best. With the transitions between bands, the lowest plasmon lies at 8.83 eV, where that polarisation's ε₁ rises through zero and ε₂, with the free electrons' part, is 1.6.", "For light polarised along c, the ε₂ of the transitions between bands is already over 1 at 0.3 eV, the lowest energy that is looked at, so no onset is given. A clear window, in which it stays under 1 just above the plasmon, is looked for only where the plasmon lies under 5 eV.", "The absorption of a small sphere of it in water has no strong, clear peak between 0.5 and 5 eV, but rises to 107 μm² per μm³ by 5 eV. The sphere's plasmon needs ε₁ near −3.5 and a small ε₂."]}, "run_times": {"this_property": ["r²SCAN single point with independent-particle optics (12 atoms, 392 k-points, 161 bands, k·p interpolation between the k-points): 3.1 min on 4 vCPUs (Intel Xeon)."]}}